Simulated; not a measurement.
{"formula": "Sr5CaAl2O8F2", "space_group": "Fmm2", "property": "doping limits", "method": {"name": "r²SCAN supercells of the charged native defects, at one k-point, corrected for their size, and set against HSE06's band edges", "program": "VASP 6.6.1, with our DFT code for the band edges and the permittivity, and pydefect 0.10.1 for the correction", "known_error": "Where two crystals' limits differed by 0.75 eV or more, the one with the lower value had reached the higher measured carrier density in 26 of 26 p-type pairs, mostly against three oxides, and 36 of 47 n-type ones, and in wide gaps the limits can be too hopeful by 0.7 eV or more."}, "notes": ["A limit is the Fermi level at which the first of these native defects costs nothing, and says nothing of whether a dopant dissolves or is shallow. The growth may be as rich in F as the element is at 0 K, and isn't limited by the hot gas.", "The remaining notes are on the crystal's structure and ground state.", "The gap in r²SCAN is typically 20 to 30% too narrow, by our tests."], "caution": "Some of these results are doubtful; see the notes after them.", "structure": {"cell": {"a": 9.514, "b": 11.077, "c": 9.41}, "sites": [["Sr", "4a", 0, 0, 0], ["Sr", "8b", 0.25, 0.25, 0.0903], ["Sr", "8d", 0.1678, 0, 0.3359], ["Ca", "4a", 0, 0, 0.6623], ["Al", "8c", 0, 0.2497, 0.3366], ["O", "8c", 0, 0.1471, 0.4831], ["O", "8c", 0, 0.1466, 0.1934], ["O", "16e", 0.1418, 0.1473, 0.8327], ["F", "8d", 0.2441, 0, 0.5872]], "relaxed_in": "r²SCAN", "starting_structure": "a calculated one from the Materials Project"}, "values": {"host_band_gap_eV": 5.99, "p_type_limit_above_valence_band_eV": 0.74, "n_type_limit_below_conduction_band_eV": 1.79, "growth_for_these_limits": "the best for each doping", "are_only_lower_bounds": true}, "ground_state": {"method": "r²SCAN", "program": "our DFT code", "energy_above_hull_meV_per_atom": 9, "magnetic_order": "none"}, "notes_on_the_results": {"notes": ["The limits are from vacancies of Sr, Ca, Al, O and F; interstitial Sr, Ca, Al, O and F; the antisites F on O, F on Sr, F on Ca, F on Al, O on Sr, O on Ca, O on Al, Sr on F, Sr on O, Ca on F, Ca on O, Al on F, Al on O, Al on Sr, Al on Ca, O on F and Ca on Al. Net charges are in brackets, with any spin. With its electrons paired, each is taken at its usual charges, or, if it has none, at growing charges of both signs, up to one that is too great for it, and beyond 4 only as far as its ions' full charges lead. Unpaired electrons are tried where one of those states has a level for them. A listed state needn't be the defect's stable one anywhere in the gap, and at a high charge may include carriers that the host traps beside it. The supercell has 72 atoms, and its images lie 9.5 Å apart. There, at one mean-value k-point, away from Γ, VASP relaxed 252 defect structures with PBEsol, and then, with r²SCAN, each defect's best at each charge that it held. A relaxation stops, often at its first step in the second functional, once it is predicted to gain under 4 meV more in the first or 8 meV in the second, and that gain is counted. One that runs out of steps may have up to 50 meV left. The size correction (after Kumagai and Oba) uses a static permittivity of 16.1 to 17.1 by axis.", "Aligned by the mean electrostatic potential, HSE06's valence-band top lies 0.77 eV below r²SCAN's, and its conduction-band bottom 0.08 eV above r²SCAN's, whose gap is 5.14 eV with the supercell's settings. The chemical potentials are bounded by the crystal's competing phases, calculated in our DFT code with r²SCAN at 0 K, and by O₂ at 1000 K and 1 bar, with free energies from CODATA and the NIST-JANAF tables. Any lower form of its own formula is ignored. These energies put the crystal 9 meV per atom above its competing phases of other formulas, which is within the functional's error, so it is taken as level with them, which narrows the chemical potentials' range or fixes them.", "p-type limit: 0.74 eV, counted from the valence-band top into the gap. With the Fermi level there, F on O (+) costs nothing. This is with chemical potentials, counted from the elements at 0 K, of −4.96 eV for Sr, −5.34 eV for Ca, −7.01 eV for Al, −1.10 eV for O and −3.88 eV for F, in equilibrium with O₂ gas at 1000 K and 1 bar, solid CaO from the Materials Project, solid SrF₂ from the Materials Project, solid Sr₂Al₃O₆F (structure by analogy) and solid Sr₃AlO₄F from the Materials Project. The limit depends on how stable solid Sr₂Al₃O₆F really is, for which only a predicted structure was used.", "In that growth, with the Fermi level at the valence-band top, the formation energies, in the order in which the donors would pin it, are −0.74 eV for F on O (+), −1.09 eV for the O vacancy (2+), −0.42 eV for the F vacancy (+), −0.25 eV for Ca on O (4+), 0.32 eV for Sr on O (4+), 1.30 eV for Al on O (5+), 1.31 eV for interstitial Al (3+), 2.33 eV for Al on F (4+), 2.74 eV for Al on O (4+, spin 1/2), 2.30 eV for Sr on F (3+), 2.37 eV for Ca on F (3+), 1.78 eV for interstitial Ca (2+), 3.16 eV for Ca on O (3+, spin 1/2), 3.60 eV for Sr on O (3+, spin 1/2), 1.24 eV for interstitial F (+), 1.36 eV for Al on Sr (+), 1.43 eV for Al on Ca (+), 2.86 eV for interstitial Sr (2+), 4.67 eV for Al on O (3+), 4.68 eV for F on Al (3+, spin 1/2), 4.83 eV for Al on F (3+, spin 1/2), 4.67 eV for interstitial Al (2+, spin 1/2), 4.96 eV for F on Al (2+), 2.62 eV for the O vacancy (+, spin 1/2), 5.51 eV for Ca on F (2+, spin 1/2), 6.18 eV for Sr on F (2+, spin 1/2), 7.05 eV for Al on F (2+), 7.40 eV for Ca on O (2+), 7.91 eV for Sr on O (2+), 8.45 eV for Al on O (2+, spin 1/2), 4.80 eV for O on Al (+), 5.75 eV for F on Al (+, spin 1/2), 6.73 eV for interstitial Ca (+, spin 1/2), 7.63 eV for interstitial Sr (+, spin 1/2), 9.70 eV for Ca on F (+), 10.34 eV for Al on F (+, spin 1/2), 10.77 eV for Sr on F (+), 11.87 eV for Ca on O (+, spin 1/2), 12.12 eV for Al on O (+) and 12.47 eV for Sr on O (+, spin 1/2). F on O (+) has 1 Al at 1.82 Å and 2 Sr at 2.56 to 2.73 Å, where O had 1 Al at 1.77 Å and 2 Sr at 2.44 to 2.64 Å, and lies 0.3 Å off the site.", "n-type limit: 1.79 eV, counted from the conduction-band bottom into the gap. With the Fermi level there, O on F (−) costs nothing. This is with chemical potentials, counted from the elements at 0 K, of −0.53 eV for Sr, −0.91 eV for Ca, −0.36 eV for Al, −5.53 eV for O and −6.10 eV for F, in equilibrium with solid CaO from the Materials Project, solid SrF₂ from the Materials Project, solid Sr₂Al₃O₆F (structure by analogy), solid Sr₃AlO₄F from the Materials Project and solid Sr₆Al₇O₁₆ (structure by analogy). The limit depends on how stable solid Sr₂Al₃O₆F and solid Sr₆Al₇O₁₆ really are, for which only a predicted structure was used.", "In that growth, with the Fermi level at the conduction-band bottom, the formation energies, in the order in which the acceptors would pin it, are −1.79 eV for O on F (−), −2.72 eV for the Ca vacancy (2−), −2.32 eV for the Sr vacancy (2−), −1.73 eV for F on Ca (3−), −1.47 eV for F on Sr (3−), −1.38 eV for the Al vacancy (3−), −0.32 eV for the F vacancy (−), −1.25 eV for O on Ca (4−), −0.94 eV for O on Sr (4−), 0.89 eV for F on Al (4−), 0.62 eV for interstitial O (2−), 1.85 eV for O on Al (5−), 1.11 eV for O on Ca (3−, spin 1/2), 1.33 eV for O on Sr (3−, spin 1/2), 3.51 eV for O on Al (4−, spin 1/2), 0.91 eV for interstitial F (−), 1.88 eV for F on Ca (2−, spin 1/2), 3.02 eV for Al on O (3−), 3.30 eV for F on Al (3−, spin 1/2), 2.40 eV for the Al vacancy (2−, spin 1/2), 5.40 eV for Al on F (4−), 2.90 eV for F on Sr (2−, spin 1/2), 1.49 eV for Ca on Al (−), 4.48 eV for O on Al (3−), 3.25 eV for Al on O (2−, spin 1/2), 4.87 eV for Al on F (3−, spin 1/2), 8.45 eV for Ca on O (5−, spin 1/2), 7.61 eV for Ca on O (4−, spin 2), 3.88 eV for O on Ca (2−), 4.18 eV for O on Sr (2−), 8.78 eV for Sr on O (4−), 7.16 eV for Ca on O (3−, spin 3/2), 4.99 eV for Al on F (2−, spin 1), 8.04 eV for Sr on O (3−, spin 1/2), 8.65 eV for Ca on F (3−), 5.82 eV for Ca on F (2−, spin 1/2), 2.96 eV for interstitial O (−, spin 1/2), 9.09 eV for Sr on F (3−), 7.17 eV for Ca on O (2−, spin 1), 7.46 eV for Sr on F (2−, spin 1/2), 3.80 eV for Al on O (−), 7.72 eV for Sr on O (2−), 7.81 eV for F on Al (2−), 8.17 eV for O on Al (2−, spin 1/2), 5.77 eV for Al on F (−, spin 3/2), 6.16 eV for Ca on F (−), 6.48 eV for F on Sr (−), 6.70 eV for F on Ca (−), 7.21 eV for Ca on O (−, spin 1/2), 7.58 eV for Sr on F (−), 7.83 eV for Sr on O (−, spin 1/2), 9.65 eV for O on Ca (−, spin 1/2), 12.05 eV for F on Al (−, spin 1/2) and 12.07 eV for O on Al (−). Where a defect costs more at a greater charge, by these energies it never takes that charge with the Fermi level in the gap. For a lower form of F on Al (4−), a lower form of O on Sr (4−), a lower form of O on Al (5−), a lower form of Sr on F (3−), a lower form of Sr on F (2−, spin 1/2), Sr on F (4−), a lower form of Ca on F (3−), Ca on F (4−) and a lower form of Ca on O (4−, spin 2) there is only a rough estimate from PBEsol, by which each would pin the Fermi level later. O on F (−) has 1 Ca at 2.30 Å and 5 Sr at 2.43 to 2.63 Å, where F had 1 Ca at 2.43 Å and 5 Sr at 2.47 to 2.77 Å.", "HSE06 often falls short in a gap this wide. DD-RSH-CAM, a hybrid whose exact exchange follows the crystal's screening in r²SCAN, puts the band edges 7.8 eV apart, by our DFT code and without spin–orbit coupling. In oxides that is often 0.5 eV or more too wide. With its edges in place of HSE06's, the same defects would give a p-type limit of 2.03 eV and an n-type limit of 2.31 eV. In our tests on four oxides and nitrides, published n-type limits lay within about 0.2 eV of DD-RSH-CAM's, and three p-type ones between the two hybrids'.", "F on Sr (+), F on Ca (+), F on Al (4+), O on Sr (2+), O on Sr (+), O on Ca (2+), O on Ca (+), O on Al (3+), O on Al (2+) and Sr on O (5+) are left out, since each doesn't hold that charge here, and takes electrons from the valence band or from distant atoms. Whether a defect holds a charge was tested only in PBEsol or r²SCAN, so a state that is left out might be held with the Fermi level between r²SCAN's band edge and HSE06's. The p-type limit lies beyond r²SCAN's own band edge, so such a state could pin the Fermi level sooner. One of the runs for F on Sr (−) gave no usable energy, so a cheaper form may have been missed. A hole or an electron in a wide orbital that is made of a band's own states is taken to move with that band's edge from r²SCAN to HSE06. The formation energies above include that change, which is 0.77 eV for O on Ca (−, spin 1/2).", "A self-trapped hole in the perfect crystal, which isn't counted here, costs nothing with the Fermi level 0.77 eV above the valence-band top, so by this method it pins the Fermi level there first."]}, "run_times": {"this_property": ["Our DFT code, r²SCAN single point (18 atoms, 36 k-points): 14 s on 4 vCPUs (Intel Xeon).", "Our DFT code, HSE06 single point with band energies (18 atoms, 3×3×3 k-mesh, bands at 2 k-points): 69 s on 16 vCPUs (Intel Xeon).", "Our DFT code, r²SCAN single point with band energies (18 atoms, 75 k-points, bands at 4 k-points): 16 s on 4 vCPUs (Intel Xeon).", "Our DFT code, r²SCAN DFPT Γ-point phonons, permittivity and Born charges with their ground state (18 atoms, 36 k-points, further k-points of its own for the field's response): 35 s on 16 vCPUs (AMD EPYC).", "pydefect, finite-size charge corrections, 352 runs: 2 to 4 s each on 4 vCPUs, summing to 15 min.", "Our DFT code, r²SCAN DFPT permittivity and Born charges with their ground state (18 atoms, 36 k-points, further k-points of its own for the field's response): 16 s on 16 vCPUs (AMD EPYC).", "Our DFT code, RPA@r²SCAN dielectric matrix at one q-point with its ground state (18 atoms, 4 k-points, 1,034 empty bands, 150 eV screening cutoff): 51 s on 16 vCPUs (Intel Xeon).", "Our DFT code, DD-RSH-CAM single point (18 atoms, 3×3×3 k-mesh): 36 s on 16 vCPUs (Intel Xeon).", "Our DFT code, DD-RSH-CAM's screened stand-in single point with band energies (18 atoms, 3×3×3 k-mesh, bands at 2 k-points): 70 s on 16 vCPUs (Intel Xeon).", "Its runs, timed or not, include those on the perfect crystal, and any on an element, but not those behind its hull of competing phases."]}}